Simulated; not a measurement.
{"formula": "PbZrO3", "space_group": "Pbam", "property": "point defect", "of": {"defect": "Eu on Pb's site", "site": ["Pb", "4h", 0.1936, 0.1243, 0.5]}, "method": {"name": "HSE06 supercell at one k-point, with the atoms relaxed from where r²SCAN left them after a search in PBEsol, and corrected for its size", "program": "VASP 6.6.1, with our DFT code for the band gap and the permittivities, and pydefect 0.10.1 for the correction", "known_error": "Levels of a 4f shell weren't checked against measurement, but in r²SCAN Eu's lay 1.1 and 2.9 eV nearer the valence band, in two crystals, than an empirical model of spectra puts them; those tests had no relaxation in the hybrid."}, "notes": ["In such a compound of Pb, HSE06's gap may be too wide as well as too narrow, and the levels' depths err with it.", "The remaining notes are on the crystal's structure and ground state.", "The gap in r²SCAN is typically 20 to 30% too narrow, by our tests.", "With spin–orbit coupling a gap in r²SCAN is usually too narrow, so it needn't be nearer the real one than the gap without."], "caution": "Some of these results are doubtful; see the notes after them.", "structure": {"cell": {"a": 5.917, "b": 11.825, "c": 8.221}, "sites": [["Pb", "4g", 0.2027, 0.1302, 0], ["Pb", "4h", 0.1936, 0.1243, 0.5], ["Zr", "8i", 0.2397, 0.3762, 0.2504], ["O", "4e", 0, 0, 0.2964], ["O", "4f", 0, 0.5, 0.269], ["O", "4g", 0.1987, 0.9031, 0], ["O", "4h", 0.2233, 0.8444, 0.5], ["O", "8i", 0.0328, 0.2383, 0.2205]], "relaxed_in": "r²SCAN", "starting_structure": "a measured one from the Crystallography Open Database"}, "values": {"host_band_gap_eV": 3.89, "stable_charges": null, "transition_levels": [{"charges": "+5/+1", "above_valence_band_eV": null, "below_conduction_band_eV": null}, {"charges": "+1/0", "above_valence_band_eV": null, "below_conduction_band_eV": null}]}, "ground_state": {"method": "r²SCAN", "program": "our DFT code", "energy_above_hull_meV_per_atom": 34, "magnetic_order": "none"}, "notes_on_the_results": {"notes": ["Charges from +5 to −1 were calculated, in a supercell of 80 atoms whose images lie 10.1 Å apart. There, at one mean-value k-point, away from Γ, VASP relaxed 63 defect structures with PBEsol, and then, with r²SCAN, the best at each charge that the defect held. A relaxation stops, often at its first step in the second functional, once it is predicted to gain under 4 meV more in the first or 8 meV in the second, and that gain is counted. One that runs out of steps may have up to 50 meV left. The size correction (after Kumagai and Oba) uses a static permittivity of 45 to 153 by axis. Each of two sites of Pb had its own search through the charges. The numbers here are for the site Pb2, on which the defect costs least in r²SCAN, to within 0.05 eV, at a charge of 0.", "VASP then relaxed the perfect cell and three of the defect's structures in HSE06, on the same lattice. The perfect cell's atoms moved by up to 0.04 Å, which gained 0.04 eV, and the defect's structures were given the same moves beforehand. The valence-band top is the perfect cell's highest level, moved by r²SCAN's step from its k-point to the true top. The gap of 3.89 eV is HSE06's by our DFT code on r²SCAN's structure, plus the 0.03 eV by which relaxing widened it at the cell's k-point. These values leave out spin–orbit coupling, which narrows the ground state's gap by 0.29 eV.", "With r²SCAN, VASP also ran the states that are stable or nearly so in a larger supercell, of 160 atoms whose images lie 14.4 Å apart, but not every run there finished and came to rest. So they all keep the first cell's energies.", "As the Fermi level rises through the gap, the defect's charge seems to go from +5 to +1, then 0. (+5/+1) isn't settled: at a charge of +4, a further electron may well be held like the one before it, but this method can't show by how much. The charge of +1 may not be stable at all, since the state at a charge of +2 may lie lower. (+1/0) isn't settled, and came out 2.12 eV above the valence-band top and 1.76 eV below the conduction-band bottom. No negative state was found to be stable in the gap.", "Counting from the valence-band top, the study from r²SCAN's energies, in HSE06's gap of 3.86 eV on r²SCAN's structure, has (+5/+1) unsettled at 0.19 eV; (+1/0) at 2.00 eV. Not all of that study's levels are settled.", "At a charge of +1, with six unpaired electrons and 99% of the atoms' spin on one Eu, it has 8 O at 2.39 to 2.74 Å, where Pb had 6 O at 2.46 to 2.81 Å. At a charge of 0, with seven unpaired electrons and 99% of the atoms' spin on one Eu, it has 8 O at 2.56 to 2.77 Å, where Pb had 6 O at 2.46 to 2.81 Å. At a charge of +5, with six unpaired electrons and 64% of the atoms' spin on one Eu, it has 8 O at 2.42 to 2.62 Å, where Pb had 6 O at 2.46 to 2.81 Å.", "The defect's own relaxation in HSE06 gained 5.66 eV at +5, 0.03 eV at +1 and 0.05 eV at 0.", "The following capture's numbers are only for information, and aren't settled, since its level isn't. At a charge of 0 the defect can capture a hole from the valence-band top, which frees 2.12 eV. The atoms then move, by 3.5 amu^½ Å in mass-weighted distance, and give 1.07 eV to phonons, so the emission peaks at 1.05 eV. Of that relaxation, 0.31 eV is the correction for the cell's size, mostly for the ions' polarisation beyond it. The motion and its forces are only those within the cell. By the forces that set off that motion, the phonons' mean energy is 46 meV, and so the Huang–Rhys factor is 23. That makes the band 0.52 eV wide at half its height in the cold, and 0.62 eV at 300 K. The two states' parabolas cross 0.26 eV up, which is the classical barrier to capture without light. Any error in HSE06's gap passes into these energies.", "Where Eu has a partly filled d or f shell, its levels are less sure, since its starting structures and spins come from semilocal functionals, and a hybrid too can misplace such a shell. At a charge of +5 the host's own atoms have taken moments in the hybrid, which the runs without spin lack. That can make it far too stable, so these levels and energies can't be trusted. Spin–orbit coupling is left out, though it is strong in the f shell of Eu. At a charge of +5 the correction for the cell's size is −0.5 eV. It takes the charge as a point, and hasn't been tested here at so high a charge, so what rests on that state is less sure than usual.", "The levels on the other site are only for information, and are from r²SCAN's energies, counted from HSE06's valence-band top. On Pb1 it costs 0.18 eV more in mid-gap, and has (+1/0) at 1.91 eV.", "These further numbers aren't settled. By HSE06's own states, at +5, +1 and 0, (+5/+1) lies 0.22 eV above the valence-band top.", "Each charge's spin was set by Hund's rule. Only the nearest neighbours are listed, so longer bonds may be left out. An element's sites are numbered in the order in which the structure lists them.", "In r²SCAN another spin lay about as low at a charge of +5. The hybrid may not have been run with that spin, so such a charge may be more stable than it seems here.", "The remaining notes are on the crystal's structure and ground state.", "The ground state's band edges weren't searched for again with spin–orbit coupling, so its gap with that may be too wide."]}, "run_times": {"this_property": ["Our DFT code, r²SCAN single point (40 atoms, 16 k-points): 17 s on 4 vCPUs (AMD EPYC).", "Our DFT code, HSE06 single point with band energies (40 atoms, 18 k-points, bands at 5 k-points): 3.3 min on 32 vCPUs (AMD EPYC).", "Our DFT code, r²SCAN single point with band energies (40 atoms, 32 k-points, bands at 4 k-points): 9 s on 16 vCPUs (AMD EPYC).", "Our DFT code, r²SCAN DFPT Γ-point phonons, permittivity and Born charges with their ground state (40 atoms, 16 k-points, further k-points of its own for the field's response): 2.6 min on 16 vCPUs (AMD EPYC).", "Our DFT code, r²SCAN DFPT Γ-point phonons with their ground state (40 atoms, 72 k-points): 5.9 min on 16 vCPUs (AMD EPYC).", "pydefect, finite-size charge corrections, 73 runs: 2 to 5 s each on 4 vCPUs, summing to 3.2 min.", "Its runs, timed or not, include those on the perfect crystal, and the semilocal search for the defect's structures."]}}